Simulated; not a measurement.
{"formula": "Ca3WO6", "space_group": "R-3", "property": "electric field gradients and quadrupole couplings", "method": {"name": "r²SCAN", "program": "dft", "known_error": "In our tests on 74 crystals, 83 quadrupole couplings of various elements lay typically 10% from the measured ones, and within 25% four times in five, though small ones can be far off."}, "notes": ["The gradients are for atoms at rest. Vzz is the tensor's principal value of largest size. A coupling is the size of eQVzz/h, for the isotope's tabulated quadrupole moment Q (Stone, IAEA, INDC(NDS)-0833, 2021). A site's number counts its element's sites in the structure's order.", "Spin–orbit coupling is left out, which can move the gradients at and beside W. In our tests it moved some heavy elements' by next to nothing, and Bi's in Bi₂Se₃ by over half.", "We haven't compared a gradient at W1 and W2 with measurement, so the known error doesn't cover it.", "The remaining notes are on the crystal's structure and ground state.", "In a wide-gap oxide of Ti, V, Nb, Ta, Mo or W, the gap in r²SCAN is typically 0 to 15% below the measured edge of absorption, by our tests."], "caution": "Some of these results are doubtful; see the notes after them.", "structure": {"cell": {"a": 9.358, "c": 10.968}, "sites": [["Ca", "18f", 0.0415, 0.2697, 0.2057], ["W", "3a", 0, 0, 0], ["W", "3b", 0, 0, 0.5], ["O", "18f", 0.0261, 0.1773, 0.896], ["O", "18f", 0.0275, 0.1852, 0.4039]], "relaxed_in": "r²SCAN", "starting_structure": "a calculated one from the Alexandria database"}, "values": {"sites": {"Ca": {"Vzz_1e21_V_per_m2": -1.91, "asymmetry": 0.24, "isotope": "43Ca", "quadrupole_coupling_size_MHz": 1.89, "highest_NQR_line_MHz": 0.402}, "W1": {"Vzz_1e21_V_per_m2": -5.21, "asymmetry": 0.0}, "W2": {"Vzz_1e21_V_per_m2": 13.6, "asymmetry": 0.0}, "O1": {"Vzz_1e21_V_per_m2": 1.0, "asymmetry": 0.81, "Vzz_axis": "at 13° to its shortest bond (to W)", "isotope": "17O", "quadrupole_coupling_size_MHz": 0.621, "highest_NQR_line_MHz": 0.17}, "O2": {"Vzz_1e21_V_per_m2": 1.31, "asymmetry": 0.44, "Vzz_axis": "at 21° to its shortest bond (to W)", "isotope": "17O", "quadrupole_coupling_size_MHz": 0.811, "highest_NQR_line_MHz": 0.235}}}, "ground_state": {"method": "r²SCAN", "program": "dft", "energy_above_hull_meV_per_atom": 0, "magnetic_order": "none"}, "notes_on_the_results": {"notes": ["By Löwdin's projections, O1's p orbital along the axis of Vzz holds 1.64 electrons, and the two across it 1.67 each on average; O2's p orbital along the axis of Vzz holds 1.64 electrons, and the two across it 1.68 each on average. These counts move charge from anions to cations, so they compare only between sites with like neighbours, and to about 0.03 electron. In our tests an imbalance of under 0.2 electron followed the gradient poorly.", "Where the asymmetry is near 1, Vzz's sign and axis say little."]}, "run_times": {"this_property": ["r²SCAN single point with electric field gradients (20 atoms, 128 k-points): 12 s on 4 vCPUs (AMD EPYC).", "r²SCAN single point (20 atoms, 128 k-points): 19 s on 4 vCPUs (AMD EPYC).", "Together these used 2.1 vCPU-minutes."]}}